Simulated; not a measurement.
{"formula": "BaVO3Cl", "space_group": "Pnma", "property": "lattice thermal conductivity", "of": {"temperature_K": 600}, "method": {"name": "the phonons' Boltzmann equation with three-phonon, four-phonon and isotope scattering, and wave-like tunnelling between branches, on forces from r²SCAN", "program": "The DFT code, phono3py 4.13 and FourPhonon 1.3, with our own scripts for the force constants", "known_error": "In our test of r²SCAN near 300 K on 7 crystals with such strongly damped phonons, it was typically a factor of 1.4 from the measured value, and mostly too low."}, "notes": ["The crystal is taken as perfectly ordered, and any mixing of its elements on one kind of site, as in a solid solution, would usually lower the conductivity, and greatly if their masses differ widely.", "The conductivity is a mean over directions, for the perfect lattice as it is at 0 K, whether or not that survives to this temperature.", "The force constants were fitted to the forces in 58 randomly displaced supercells, with Born charges found by perturbation theory with r²SCAN.", "The strongest bonds set the cubic forces' share, which says little of a loosely held atom.", "The carriers' medians are weighted by the heat that each mode carries, and that of the free path needn't be the product of the other two. These medians follow whichever modes still carry the heat, so more scattering can raise them.", "The carriers' speed along a direction is only its part that way, and the figures that name no direction are of the mean.", "Branches are counted from the lowest at each wavevector.", "The phonons' mesh has 225 wavevectors, and a listed mode's share of the heat is that of all its equivalent wavevectors together. The modes nearest Γ also stand for the longer waves that the mesh misses, so their shares, and those of the lowest frequencies, depend on the mesh. The four-phonon rates are sampled at random, so the lifetime and share of a mode that is scattered mostly that way can be far off.", "Tunnelling between branches is in the conductivity, and is left out of the shares of the heat and of the medians.", "Wavevectors q are in the reciprocal axes of the conventional cell.", "The remaining notes are on the crystal's structure and ground state.", "In our tests on thirteen oxides of pentavalent V, the gap in r²SCAN was from 13% narrower than the measured one to 30% wider, and more often wider."], "caution": "Some of these results are doubtful; see the notes after them.", "structure": {"cell": {"a": 10.516, "b": 5.271, "c": 7.387}, "sites": [["Ba", "4c", 0.1958, 0.25, 0.0972], ["V", "4c", 0.0428, 0.25, 0.5485], ["O", "4c", 0.143, 0.25, 0.7142], ["O", "8d", 0.0932, 0.5073, 0.4058], ["Cl", "4c", 0.3956, 0.25, 0.4251]], "relaxed_in": "r²SCAN", "starting_structure": "a calculated one from the Materials Project"}, "values": {"conductivity_W_per_m_K": 1.4, "conductivity_by_axis_W_per_m_K": {"a": 0.9, "b": 2.7, "c": 0.68}, "isotopically_pure_conductivity_W_per_m_K": 1.4, "conductivity_in_100_nm_grains_W_per_m_K": 1.3, "conductivity_by_axis_within_one_100_nm_grain_W_per_m_K": {"a": 0.81, "b": 2.6, "c": 0.63}, "frequency_below_which_heat_is_carried_in_100_nm_grains_cm-1": {"50%": 173, "90%": 568}, "percent_of_heat_by_the_lowest_three_branches_in_100_nm_grains": 30, "lattice_thermal_diffusivity_mm2_per_s": 0.63, "isochoric_heat_capacity_MJ_per_m3_K": 2.26, "heat_carriers": {"median_free_path_nm": 1.9, "median_speed_km_per_s": 2.7, "median_lifetime_ps": 0.71, "percent_of_heat_capacity_that_carries_half_the_heat": 4.8}, "heat_carriers_along_the_best_direction": {"median_speed_km_per_s": 3.6, "median_lifetime_ps": 0.36, "percent_of_heat_capacity_that_carries_half_the_heat": 4.0}, "heat_carriers_along_the_worst_direction": {"median_speed_km_per_s": 1.8, "median_lifetime_ps": 3.4, "percent_of_heat_capacity_that_carries_half_the_heat": 0.31}, "frequency_below_which_heat_is_carried_cm-1": {"50%": 140, "90%": 557}, "percent_of_heat_by_frequency_cm-1": {"0 to 100": 47, "100 to 200": 8, "200 to 300": 12, "300 to 400": 12, "400 to 500": 6, "500 to 600": 6, "600 to 700": 6, "over 700": 2}, "percent_of_heat_by_branch": {"1": 10, "2": 13, "3": 11, "4": 2, "5": 2, "6": 1, "7 to 72": 61}, "modes_that_carry_the_most_heat": [{"branch": 3, "at": "q = (1/5, 0, 0)", "equivalent_wavevectors": 2, "frequency_cm-1": 30, "speed_km_per_s": 4.6, "lifetime_ps": 7.9, "percent_of_heat": 2.1}, {"branch": 2, "at": "q = (1/5, 1/9, 0)", "equivalent_wavevectors": 4, "frequency_cm-1": 29, "speed_km_per_s": 3.2, "lifetime_ps": 7.6, "percent_of_heat": 1.9}, {"branch": 3, "at": "q = (0, 1/9, 0)", "equivalent_wavevectors": 2, "frequency_cm-1": 39, "speed_km_per_s": 4.2, "lifetime_ps": 6.2, "percent_of_heat": 1.6}, {"branch": 3, "at": "q = (1/5, 1/9, 0)", "equivalent_wavevectors": 4, "frequency_cm-1": 42, "speed_km_per_s": 3.6, "lifetime_ps": 4.8, "percent_of_heat": 1.6}, {"branch": 2, "at": "q = (1/5, 0, 0)", "equivalent_wavevectors": 2, "frequency_cm-1": 14, "speed_km_per_s": 2.2, "lifetime_ps": 24, "percent_of_heat": 1.5}, {"branch": 3, "at": "q = (1/5, 0, 1/5)", "equivalent_wavevectors": 4, "frequency_cm-1": 45, "speed_km_per_s": 3.9, "lifetime_ps": 3.2, "percent_of_heat": 1.4}, {"branch": 2, "at": "q = (0, 1/9, 0)", "equivalent_wavevectors": 2, "frequency_cm-1": 16, "speed_km_per_s": 2.2, "lifetime_ps": 20, "percent_of_heat": 1.4}, {"branch": 2, "at": "q = (0, 0, 1/5)", "equivalent_wavevectors": 2, "frequency_cm-1": 22, "speed_km_per_s": 2.3, "lifetime_ps": 13, "percent_of_heat": 1.3}], "heat_capacity_weighted_anharmonic_linewidth_percent_of_frequency": 6.2, "cubic_forces_at_classical_thermal_displacements_percent_of_harmonic": 22, "four_phonon_percent_of_heat_carrying_phonons_scattering": 18, "tunnelling_percent_of_conductivity": 25}, "ground_state": {"method": "r²SCAN", "program": "dft", "energy_above_hull_meV_per_atom": 0, "magnetic_order": "none"}, "notes_on_the_results": {"notes": ["The conductivity would be 20% higher without four-phonon scattering, and 2% lower in the relaxation-time approximation.", "Our own correction for the longest sound waves, which phono3py's mesh samples poorly, gives 7% of the conductivity.", "The grains' walls are taken to scatter every phonon. The conductivity in grains includes 0.36 W/(m K) of tunnelling, which was calculated again with the walls' scattering added to the modes' widths. The values by axis within one grain include tunnelling.", "Tunnelling isn't calculated again for the mean values without four-phonon scattering and with one isotope of each element, but is held at 0.36 W/(m K).", "By the fitted force constants, the lowest optical mode at Γ is 46 cm⁻¹, moving the atoms mostly along b, with 59% of its kinetic energy on Ba, 15% on Cl, 14% on O and 12% on V; and the lowest mode of the waves that double the cell, at q = (1/2, 0, 0), is 30 cm⁻¹, moving the atoms mostly along b, with 55% of its kinetic energy on Ba, 16% on O, 16% on V and 13% on Cl. Under 40 cm⁻¹ the fit can be off by tens of cm⁻¹, and can hide a weak instability. A mode can be low because its atoms are heavy, so these shares needn't show which atom is held most loosely.", "At 600 K its phonons are strongly damped. Heat then also shifts their frequencies, which is left out, and can change the value by a third or more.", "A separate calculation of its harmonic spectrum, by frozen waves, found no imaginary mode at its own wavevectors."]}, "run_times": {"this_property": ["Drawing of randomly displaced supercells: 2 s on 4 vCPUs (Intel Xeon).", "r²SCAN single point, 58 runs: from 7 s (72 atoms, 4 k-points) to 32 s (120 atoms, 6 k-points) on 16 vCPUs (AMD EPYC), summing to 14 min.", "r²SCAN single point, 4 runs (72 atoms, 2 k-points): 18 to 20 s each on 4 vCPUs (AMD EPYC), summing to 75 s.", "r²SCAN DFPT permittivity and Born charges with their ground state (24 atoms, 36 k-points, further k-points of its own for the field's response): 23 s on 16 vCPUs (AMD EPYC).", "phono3py and FourPhonon, phonon Boltzmann transport with three-phonon scattering and randomly sampled four-phonon processes, after a fit of force constants to given forces (24 atoms, 225 three-phonon q-points): 6.0 min on 16 vCPUs (Intel Xeon).", "Together these used 5.5 vCPU-hours."]}}